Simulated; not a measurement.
{"formula": "Gd6Mg23C", "space_group": "Fm-3m", "property": "altermagnetism and spin splitting", "method": {"name": "r²SCAN", "program": "dft", "known_error": "Its classing of a given order agreed with a second analysis for all 137 antiferromagnets in our tests, so it is as sure as the calculated order and structure."}, "notes": ["The remaining notes are on the crystal's structure and ground state.", "r²SCAN can choose the wrong magnetic order in a metal."], "caution": "The crystal's structure or ground state is in some doubt; see the notes after the results.", "structure": {"cell": {"a": 14.257}, "sites": [["Gd", "24e", 0.3213, 0, 0], ["Mg", "4a", 0, 0, 0], ["Mg", "24d", 0, 0.25, 0.25], ["Mg", "32f", 0.12, 0.12, 0.12], ["Mg", "32f", 0.329, 0.329, 0.329], ["C", "4b", 0.5, 0.5, 0.5]], "relaxed_in": "r²SCAN", "starting_structure": "a measured one from the Crystallography Open Database"}, "values": {"is_altermagnet": false, "largest_spin_moment_within_a_sphere_μB": 7.11, "best_other_order_less_best_altermagnet_meV_per_magnetic_atom": -50}, "ground_state": {"method": "r²SCAN", "program": "dft", "energy_above_hull_meV_per_atom": 0, "magnetic_order": "antiferromagnetic"}, "notes_on_the_results": {"notes": ["In the calculated order, spins are parallel out to 5.09 Å, and opposed in 2/3 of the Gd–Gd pairs at 6.48 Å and in 2/3 at 7.41 Å. The real crystal's pattern can be another.", "It isn't an altermagnet, since a translation takes one spin's atoms to the other's, which makes the two spins' bands the same at every k-point. Of the orders that were searched, the best altermagnet lies 50 meV per Gd higher. That compares the best order of each sort on the structure and k-points of the search's rougher runs, and so leaves out what each gains by relaxing.", "The remaining notes are on the crystal's structure and ground state.", "In its magnetic order, a distortion strains the crystal by up to 0.3%, which is averaged out in the structure that is given."]}}